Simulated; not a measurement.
{"step": "SiH2OC(CF3)(CHC(CF3)(O))* → hfac* + SiH2*", "abbreviations": {"hfac": "hexafluoroacetylacetonate, C5HO2F6"}, "face": "Ir(111)", "about": "Part of a network of reactions for the thermal atomic layer deposition of Ir on itself. The slab was cut from the crystal at rev-vdW-DF2's lattice (a = 3.859 Å), and is 11.1 Å thick, with its lowest 67% of atoms held. In rev-vdW-DF2's tests of this slab with Cl, CO and an adatom, a finer k-mesh than the energies' moved an energy of adsorption by up to 0.02 eV (1.0%), a wider cell (where the site was the same) by 0.05 eV (2.3%), and more held layers by 0.06 eV (2.9%), where the percentages are of those energies' mean size.", "method": "Plane-wave PAW DFT in our DFT code. rev-vdW-DF2 made the structures and vibrations, from starts that learned potentials proposed, and r²SCAN+rVV10, optB88-vdW and RPBE are single points on those structures. optB88-vdW is close kin to rev-vdW-DF2, so their agreement shows little, and RPBE has no dispersion, so it binds large fragments too weakly. A star marks what is adsorbed. Each fragment is alone in its cell on a clean face, where a film that grows is crowded and rough. Energies are electronic, with no zero-point energy unless they say so. The slab is Ir150, with its lowest 100 atoms held, in a cell of 1.61 nm² by 30 Å, with a dipole correction. Its k-mesh is 2×2 shifted for structures and 3×3 shifted for energies, which are extrapolated from a Gaussian smearing of 0.2 eV. Each energy had a search for lower electronic states. rev-vdW-DF2's also tested for a magnet, and the other methods have spin only where it found one. Wavenumbers are with the slab held still, so by the reduced mass the stretch of a bond to one of its atoms is too low, by up to about half where that atom is much the lighter. Reactants and products are each at their lowest found, and apart, from runs that aren't among those timed here. Atoms count as bonded within 1.22 times the sum of their covalent radii plus 0.1 Å, and hollows of different stacking aren't told apart.", "search": "The learned potential PET-MAD began 36 scans and 80 guesses with the bonds half made, and refined the lowest, which it also tried at 24 other places. Another learned potential climbed from 32 copies of the lowest tops. DFT tried 2 of the lowest paths, and a lower one may exist. Moves between sites and conformers are taken to be faster than the step. One calculator jumped between all these structures, which is the likely cause of any warning on its trajectory's energy.", "known_errors": ["Against 15 barriers of small molecules on Ru, Rh, Ir and NiAl, derived from measurements (three are those of functionals that match molecular beams, one of them RPBE), the mean absolute error was 0.41 eV (46% of the mean size) in rev-vdW-DF2, 0.50 (55%) in r²SCAN+rVV10, 0.35 (39%) in optB88-vdW and 0.16 (18%) in RPBE. On average rev-vdW-DF2 put the 7 from the gas 0.56 eV (77%) too low, the 5 splittings on the surface 0.29 eV (31%) too low and the 3 recombinations 0.28 eV (22%) too high. In rev-vdW-DF2, 29 differences between them of over 0.2 eV (0.87 on average) were 58% off, and 86% had the right sign. So rev-vdW-DF2 missed our pass mark (0.2 eV and 25%, with differences under 50% off and 85% right in sign). RPBE met it. Trends between faces are barely tested. No measured case had a halogen, a precursor or a large ligand, or was on Mo or a silicide.", "A random 162 steps were searched again on PET-MAD alone, about three times as hard and from another seed. In rev-vdW-DF2 its top was over 0.1 eV lower (about 14% of a typical barrier) in 24, and that much higher in 11. Only 10 of the lower ones were converged saddles that lead to the products, and those were at most 0.5 eV lower.", "As a test of the program alone, VASP made r²SCAN+rVV10 single points on the same structures for 1099 steps of smaller fragments without spin. Its barriers differed from our DFT code's by a mean 0.004 eV (0.6% of their mean size), and by at most 0.03."], "outcome": "The top is a saddle that was converged on DFT's forces, with a negative curvature along its mode. DFT relaxations from its two sides gave the structures before and after it. Those could stop at 0.05 eV/Å, so either may be a shelf and no true minimum.", "top_above_the_reactants_eV": {"rev-vdW-DF2": 0.63, "r²SCAN+rVV10": 0.74, "optB88-vdW": 0.7, "RPBE": 0.53, "range": "0.21 eV, 32% of their mean size (0.11 eV without RPBE)"}, "reaction_energy_eV": {"rev-vdW-DF2": 0.2, "r²SCAN+rVV10": 0.14, "optB88-vdW": 0.3, "RPBE": 0.18, "range": "0.16 eV, 78% of their mean size (0.16 eV without RPBE)", "signs": "agree"}, "rates": {"about": "By transition-state theory, at kT/h over the highest in free energy of the top and the two sides, with no tunnelling, diffusion or count of equivalent paths. Where two fragments meet, a constant is per site, and is to be multiplied by both coverages. The adsorbate's atoms vibrate harmonically on a rigid slab, with imaginary modes and those under 50 cm⁻¹ raised to that, which understates the entropy of what is loosely bound.", "°C": [200, 300, 400], "forward": {"rev-vdW-DF2_zero_point_change_to_the_top_eV": -0.05, "rev-vdW-DF2_prefactor_over_the_top_at_300_°C_per_s": "9.6e+12", "log10_rate_constant_per_s": {"rev-vdW-DF2": [6.7, 7.9, 8.7], "r²SCAN+rVV10": [5.6, 6.9, 7.9], "optB88-vdW": [6.0, 7.3, 8.2], "RPBE": [7.8, 8.8, 9.4], "range": [2.2, 1.9, 1.5], "range_without_RPBE": [1.1, 1.0, 0.8]}}, "backward": {"rev-vdW-DF2_zero_point_change_to_the_top_eV": -0.01, "rev-vdW-DF2_prefactor_over_the_top_at_300_°C_per_s": "5.9e+12", "log10_rate_constant_per_s": {"rev-vdW-DF2": [8.2, 9.0, 9.6], "r²SCAN+rVV10": [6.4, 7.5, 8.3], "optB88-vdW": [8.6, 9.3, 9.8], "RPBE": [9.1, 9.8, 10.2], "range": [2.7, 2.3, 1.9], "range_without_RPBE": [2.2, 1.8, 1.5]}}}, "in_rev-vdW-DF2": {"apart": {"SiH2OC(CF3)(CHC(CF3)(O))*": "O to 1 Ir; C to 1 Ir (×3); Si to 1 Ir", "hfac*": "O to 1 Ir; C to 1 Ir (×3); O to 2 Ir", "SiH2*": "Si to 2 Ir"}, "along_the_path": {"before": {"eV_against_the_top_on_the_structures_mesh": -0.51, "parting_O6–Si7_Å": 1.79, "bonded": "O to 1 Ir (×2); C to 1 Ir (×2); Si to 3 Ir"}, "top": {"eV_against_the_top_on_the_structures_mesh": 0.0, "parting_O6–Si7_Å": 2.38, "bonded": "O to 1 Ir (×2); C to 1 Ir (×2); Si to 3 Ir"}, "after": {"eV_against_the_top_on_the_structures_mesh": -1.15, "parting_O6–Si7_Å": 2.89, "bonded": "O to 1 Ir (×2); C to 1 Ir (×2); Si to 3 Ir; H to 1 Ir"}}, "at_the_top": {"bonds_to_the_slab_Å": {"O1–Ir(s)": [2.11], "C3–Ir(s)": [2.17], "C5–Ir(s)": [2.14], "O6–Ir(s)": [2.08], "Si7–Ir(s)": [2.4, 2.44, 2.99]}, "own_bonds_Å": {"O1–C2": 1.26, "C2–C3": 1.44, "C3–C5": 1.55, "C5–O6": 1.4, "Si7–H8": 1.5, "Si7–H9": 1.51, "C5–C10": 1.54, "C10–F11": 1.36, "C10–F12": 1.35, "C10–F13": 1.36, "C2–C14": 1.55, "C14–F15": 1.34, "C14–F16": 1.35, "C14–F17": 1.35}, "bader_charge_e": -0.13, "bader_charges_e": {"O1": -1.03, "C2": 0.82, "C3": -0.09, "C5": 0.44, "O6": -0.96, "Si7": 2.03, "C10": 1.74, "F11": -0.61, "F12": -0.64, "F13": -0.64, "C14": 1.78, "F15": -0.62, "F16": -0.63, "F17": -0.61}, "work_function_eV": {"clean": 5.75, "with_it": 5.79}, "d_band_centre_of_the_bonded_atoms_when_clean_eV": -2.13, "largest_move_of_a_slab_atom_Å": 0.1, "wavenumbers_cm-1": "203i 26 30 54 62 71 78 116 134 160 178 188 235 239 247 273 324 326 358 387 448 453 463 479 497 503 540 562 600 651 681 698 706 807 830 933 948 974 986 1060 1082 1091 1109 1138 1179 1201 1340 1467 2037 2098 3020", "structure_Å": "O1 0.00 0.00 2.13; C2 0.57 -1.03 2.57; C3 1.84 -1.57 2.16; H4 2.13 -2.46 2.73; C5 3.06 -0.62 2.03; O6 4.18 -1.48 2.03; Si7 6.46 -0.84 2.01; H8 6.31 -1.91 3.05; H9 7.22 0.25 2.73; C10 3.22 0.34 3.23; F11 3.17 -0.35 4.40; F12 2.24 1.27 3.27; F13 4.40 1.00 3.20; C14 -0.19 -1.74 3.73; F15 -1.51 -1.52 3.65; F16 0.02 -3.07 3.71; F17 0.25 -1.26 4.91; Ir(s) 0.15 0.31 0.05; Ir(s) 1.51 -2.12 0.09; Ir(s) 2.92 0.27 0.09; Ir(s) 4.28 -2.11 0.05; Ir(s) 7.04 -2.11 0.05; Ir(s) 5.65 0.31 0.02; Ir(s) 8.39 0.28 0.01"}}, "notes": ["Whatever has over nine atoms other than H is in a wider cell than the rest. Each energy is taken against its own cell's clean slab.", "Past the top further bonds part, to give hfac* + SiH* + H*, so the path doesn't end at the equation's products, and any backward rate follows only from detailed balance."], "doubts": ["Some of these results are doubtful; see the notes after them."], "notes_on_the_results": {"doubts": ["SiH2OC(CF3)(CHC(CF3)(O))* has a pose 0.88 eV lower in rev-vdW-DF2 that counts as broken, though its Si–H distance is only 2.17 Å, so its energy depends on where a bond is taken to end."]}, "run_times": ["a search for a fragment's poses with the learned potential PET-MAD (167 atoms): 1,520 s on 16 vCPUs (Intel Xeon).", "a search for a step's saddles with the learned potential PET-MAD (167 atoms): 7,128 s on 16 vCPUs (Intel Xeon).", "rev-vdW-DF2 search for a saddle and its ends in our DFT code, with the learned potential PET-MAD choosing the steps, 2 runs (167 atoms): 6,021 to 9,902 s each on 16 vCPUs (Intel Xeon).", "rev-vdW-DF2 relaxation of a slab in our DFT code (150 atoms): 177 s on 16 vCPUs (AMD EPYC).", "a run of our DFT code that needed more memory, 2 runs (150 to 167 atoms): 260 to 301 s each on 16 vCPUs (AMD EPYC).", "rev-vdW-DF2 single point on a slab in our DFT code, with a search for lower electronic states, 2 runs (150 to 167 atoms): 932 to 962 s each on 32 vCPUs (AMD EPYC).", "r²SCAN+rVV10 single point on a slab in our DFT code, with a search for lower electronic states, 2 runs (150 to 167 atoms): 475 to 872 s each on 16 vCPUs (AMD EPYC).", "optB88-vdW single point on a slab in our DFT code, with a search for lower electronic states, 2 runs (150 to 167 atoms): 189 to 598 s each on 16 vCPUs (AMD EPYC, Intel Xeon).", "RPBE single point on a slab in our DFT code, with a search for lower electronic states, 2 runs (150 to 167 atoms): 123 to 269 s each on 16 vCPUs (AMD EPYC).", "rev-vdW-DF2 single point on a slab in our DFT code, with a search for lower electronic states (150 atoms): 111 s on 16 vCPUs (AMD EPYC).", "searches for saddles and their ends with a learned potential, and not DFT (167 atoms): 38 s on one shared H100.", "rev-vdW-DF2 force constants of an adsorbate by finite differences in our DFT code, 3 runs (167 atoms): 1,936 to 4,961 s each on 16 vCPUs (AMD EPYC, Intel Xeon)."]}